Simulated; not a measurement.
{"formula": "In5Sn7", "space_group": "Pmm2", "property": "optical response and colour of a metal", "method": {"name": "r²SCAN", "program": "dft", "known_error": "In our tests on 21 metals, its reflectance near 633 nm missed the measured one by 4 percentage points in the median, but by 19 to 28 in copper, TiN and AuAl₂, and in an earlier test by 38 in VN."}, "notes": ["The spectrum is that of independent particles, without local fields or spin–orbit coupling. The free electrons' damping isn't calculated, but taken as 0.1 eV. The transitions between bands are smeared by 0.1 eV, and their lifetimes, which would smooth peaks and dips, are left out.", "A reflectance is a flat surface's at normal incidence, and the colour is that of its mirror reflection in daylight. They and ε are means over polarisations. The film is free-standing and has that mean ε, and the sunlight is AM1.5G. The sphere is far smaller than the wavelength, and a value for a range is a mean over photon energy.", "The lowest plasmon is taken as the first energy at which ε₁ rises through zero with an ε₂ under 2, or under 5 if that zero is sharp. The strongest peak of energy loss can lie far higher. Over 8 eV ε₁ often grazes zero, so the plasmon can be many eV wide, and another zero could have counted. Its energy hasn't been tested against measurement.", "The remaining notes are on the crystal's structure and ground state.", "r²SCAN puts grey tin, the reference for Sn, about 0.1 eV per atom too far below white tin, the metal (against the real difference in Mehl et al., arXiv:2010.07168). So a metal's formation energy can be about 0.1 eV too high for each Sn atom, as our fit to measured intermetallics also finds, with a wide scatter. That changes its energy above the hull only where elemental Sn is a competing phase."], "caution": "The crystal's structure or ground state is in some doubt; see the notes after the results.", "structure": {"cell": {"a": 3.549, "b": 10.749, "c": 8.473}, "sites": [["In", "1a", 0, 0, 0], ["In", "2g", 0, 0.3398, 0.4932], ["In", "2h", 0.5, 0.1626, 0.7377], ["Sn", "1a", 0, 0, 0.4823], ["Sn", "1d", 0.5, 0.5, 0.2303], ["Sn", "1d", 0.5, 0.5, 0.7487], ["Sn", "2g", 0, 0.3298, 0.9888], ["Sn", "2h", 0.5, 0.1723, 0.2464]], "relaxed_in": "r²SCAN", "starting_structure": "a calculated one from the Alexandria database"}, "values": {"unscreened_plasma_energy_of_free_electrons_eV": 7.52, "least_unscreened_plasma_energy_over_polarisations_eV": 6.73, "polarisation_of_plasmon_and_onset": "along a", "lowest_plasmon_eV": 12.3, "interband_onset_eV": null, "reflectance_percent": {"450 nm": 88, "550 nm": 88, "633 nm": 87, "650 nm": 87}, "permittivity_at_633_nm": {"ε1": -43, "ε2": 23}, "interband_ε2": {"0.5 eV": 235, "0.75 eV": 105, "1 eV": 66, "1.25 eV": 47, "1.5 eV": 36, "2 eV": 21, "3 eV": 6.2, "5 eV": 1.2}, "plasmonic_quality_−ε1/ε2_at_633_nm": 1.8, "colour_CIELAB": {"L*": 95, "a*": 0, "b*": 0, "C*": 0}, "sunlight_absorbed_by_an_opaque_piece_percent": 11, "daylight_through_a_10_nm_film_percent": 11, "width_of_hyperbolic_range_eV": 0.0, "absorption_of_a_small_sphere_in_water_um2_per_um3": {"400 to 700 nm": 3.8, "700 to 1350 nm": 1.1}, "mean_interband_ε2_from_800_to_2500_nm": 82}, "ground_state": {"method": "r²SCAN", "program": "dft", "energy_above_hull_meV_per_atom": 139, "magnetic_order": "none"}, "notes_on_the_results": {"notes": ["The free electrons' plasma energy is 7.52 eV (8.2 along a, 7.6 along b and 6.7 along c). The plasmon is given for light polarised along a, where the crystal conducts best. With the transitions between bands, the lowest plasmon lies at 12.30 eV, where that polarisation's ε₁ rises through zero and ε₂, with the free electrons' part, is 0.13.", "For light polarised along a, the ε₂ of the transitions between bands is already over 1 at 0.3 eV, the lowest energy that is looked at, so no onset is given. A clear window, in which it stays under 1 just above the plasmon, is looked for only where the plasmon lies under 5 eV.", "At 633 nm, depending on the polarisation, it reflects 90% along a, 88% along b and 83% along c, a contrast of 7 points.", "The absorption of a small sphere of it in water has no strong, clear peak between 0.5 and 5 eV, but rises to 56 μm² per μm³ by 5 eV. The sphere's plasmon needs ε₁ near −3.5 and a small ε₂.", "The remaining notes are on the crystal's structure and ground state.", "The crystal's relaxation moved far from the starting structure."]}, "run_times": {"this_property": ["r²SCAN single point with independent-particle optics (12 atoms, 192 k-points, 96-point k-mesh for the optics, 177 bands, k·p interpolation between the k-points): 3.8 min on 4 vCPUs (AMD EPYC)."]}}